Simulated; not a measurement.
{"formula": "SrPd2AsH", "space_group": "Cmcm", "property": "relaxed structure and formation energy", "method": {"name": "r²SCAN", "program": "dft", "known_error": "On compounds other than oxides and halides in our tests, it missed measured formation enthalpies by 0.06 eV per atom and volumes by 1.6% on average. Its competing phases and elements may have used any of our builds. Put on one zero, their energies agreed within 0.13 meV per atom in nine of ten, but about one magnetic run in fifty ended in another state."}, "notes": ["A learned potential took the relaxation's first steps, and DFT finished it. No distortion of lower symmetry was looked for, except any that an order of spins or orbitals brings, so the crystal may be unstable against one.", "The hull is built from a list of measured and predicted phases of these elements, in the same method. Most of those were relaxed by a learned potential and then loosely by DFT, which in a few left the potential's cell as it was.", "In our tests the cohesive energies of 22 transition metals missed by 0.4 eV per atom on average, and a compound carries its elements' errors in proportion.", "The states at the Fermi level are averaged over about 0.1 eV.", "The formation energy leaves out zero-point energy, which matters with so much hydrogen.", "Our list of phases has no other structure of this formula, so none was compared."], "structure": {"cell": {"a": 4.108, "b": 11.109, "c": 7.303}, "sites": [["Sr", "4c", 0, 0.4488, 0.25], ["Pd", "8f", 0, 0.1631, 0.0538], ["As", "4c", 0, 0.7287, 0.25], ["H", "4a", 0, 0, 0]], "relaxed_in": "r²SCAN", "before_relaxation": {"source": "a calculated one from the Alexandria database", "space_group": "Cmcm", "cell": {"a": 4.088, "b": 11.227, "c": 7.396}, "sites": [["Sr", "4c", 0, 0.4506, 0.25], ["Pd", "8f", 0, 0.1623, 0.0543], ["As", "4c", 0, 0.73, 0.25], ["H", "4a", 0, 0, 0]]}}, "values": {"formation_energy_eV_per_atom": -0.745, "energy_above_hull_meV_per_atom": 0, "cohesive_energy_eV_per_atom": 3.79, "band_gap_eV": 0.0, "states_at_fermi_level_per_eV_per_atom": 0.28, "unenhanced_sommerfeld_coefficient_mJ_per_K2_per_mol_of_atoms": 0.65, "density_g_per_cm3": 7.5, "volume_Å3_per_atom": 16.66, "magnetic_order": "none", "dimensions_of_bonding": 3, "is_polar": false, "nearest_neighbours_Å": {"Pd–H": 1.85, "Pd–As": 2.52, "Sr–H": 2.81}, "neighbours": {"Sr": "4 H at 2.81 Å and 3 As (1 at 3.11 and 2 at 3.19 Å)", "Pd": "1 H at 1.85 Å, 3 As (1 at 2.52 and 2 at 2.61 Å) and 3 Pd (1 at 2.87 and 2 at 2.93 Å) [PdHAs₃ tetrahedron, angles 104 to 113°]", "As": "6 Pd (2 at 2.52 and 4 at 2.61 Å) and 3 Sr (1 at 3.11 and 2 at 3.19 Å)", "H": "2 Pd at 1.85 Å (180° apart) and 4 Sr at 2.81 Å"}, "shortest_distances_of_other_pairs_Å": {"Sr–Pd": 3.27, "Sr–Sr": 3.82}, "lowest_mixture_of_other_formulas": [{"formula": "SrPdH3", "space_group": "Pm-3m", "share_of_atoms": 0.333, "formation_energy_eV_per_atom": -0.581, "structure_is_from": "the Materials Project"}, {"formula": "Sr2Pd4As3", "space_group": "I-4m2", "share_of_atoms": 0.3, "formation_energy_eV_per_atom": -0.89, "structure_is_from": "our own calculations"}, {"formula": "SrPd3As2", "space_group": "C2/m", "share_of_atoms": 0.2, "formation_energy_eV_per_atom": -0.784, "structure_is_from": "Alexandria"}, {"formula": "SrPd3As", "space_group": "I4_1md", "share_of_atoms": 0.167, "formation_energy_eV_per_atom": -0.761, "structure_is_by_analogy": true}], "energy_above_that_mixture_meV_per_atom": -1}, "notes_on_the_results": {"notes": ["Through its 3 As and 4 H, Sr shares faces with 2 Sr, edges with 2 Sr and 10 Pd, and corners with 8 Sr and 6 Pd. Through its 3 As and 1 H, Pd shares edges with 5 Sr and 3 Pd, and corners with 3 Sr and 10 Pd (Pd–H/As–Pd 104 to 180°).", "The formation energy is relative to fcc Sr (ferromagnetic in r²SCAN, unlike the real metal; the moments lower that metal by about 8 meV per Sr atom), fcc Pd (ferromagnetic in r²SCAN, unlike the real metal; the moments lower that metal by about 10 meV per Pd atom), black As (not its usual form) and H₂ molecules.", "No lower state came from starting with parallel spins.", "Its electrons could fill whole bands, but these overlap the next by at least 1.76 eV."]}, "run_times": {"relaxation_and_ground_state": ["The learned potential PET-MAD, first guess at the structure, which DFT may not use (10 atoms): 10 s on 4 vCPUs (Intel Xeon).", "r²SCAN single point, 5 runs (10 atoms): from 13 s (240 k-points, light settings) to 27 s (540 k-points) on 4 vCPUs (Intel Xeon), summing to 98 s.", "r²SCAN relaxation, 2 runs (10 atoms): 15 s (540 k-points, 4 steps) and 22 s (240 k-points, 5 steps) on 16 vCPUs (Intel Xeon).", "r²SCAN single point with band energies (10 atoms, 300 k-points, bands at 244 k-points): 11 s on 16 vCPUs (Intel Xeon).", "Together these used 20 vCPU-minutes."]}}